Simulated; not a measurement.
{"formula": "Pt5AgP", "space_group": "P4/mmm", "property": "electron–phonon coupling and superconductivity", "method": {"name": "An attempt at harmonic phonons and their coupling to the electrons by linear response in r²SCAN, without spin–orbit coupling", "program": "dft", "known_error": "In our tests, several metals that have been made had an imaginary phonon in PBEsol, and of the 48 that didn't, three had one in r²SCAN."}, "structure": {"cell": {"a": 3.92, "c": 7.068}, "sites": [["Pt", "1a", 0, 0, 0], ["Pt", "4i", 0, 0.5, 0.2978], ["Ag", "1c", 0.5, 0.5, 0], ["P", "1b", 0, 0, 0.5]], "relaxed_in": "r²SCAN", "starting_structure": "a calculated one from the Materials Project"}, "values": {"electron_phonon_coupling_lambda": null, "superconducting_temperature_K": null}, "ground_state": {"method": "r²SCAN", "program": "dft", "energy_above_hull_meV_per_atom": 22, "magnetic_order": "none"}, "notes_on_the_results": {"notes": ["No value is given. In r²SCAN it has an imaginary harmonic phonon, of 3.6i meV at q = (0.5, 0.5, 0.5) in the reciprocal axes of the cell that is given. The crystal may distort, or be held by its atoms' own motion, or the functional may be wrong. A mode this small can also come from too few k-points. In that phonon, Pt has 100% of the atoms' mean square displacement. That displacement is 100% in the plane of a and b. Of the mean square motion between Pt and its nearest neighbours (Pt, Ag and P), 56% is along the bonds and the rest across them. There were 2 runs, in which the phonons' mesh, the k-points and the Fermi surface's mesh stood for supercells of the following widths. At 12, 35 and 94 Å, some phonons came out imaginary between the calculated wavevectors. At 14, 27 and 110 Å, a calculated phonon was imaginary, at 3.6i meV. Spin–orbit coupling is left out, which may matter with Pt."]}, "run_times": {"this_property": ["r²SCAN single point, 2 runs (7 atoms): 5 s (96 k-points) and 25 s (810 k-points) on 4 vCPUs.", "r²SCAN relaxation (7 atoms, 384 k-points, 4 steps): 9 s on 4 vCPUs (AMD EPYC).", "r²SCAN DFPT electron–phonon coupling with its ground state, Boltzmann resistivity and Eliashberg equations, completed despite an imaginary phonon (7 atoms, 486 k-points, 18-point q-mesh, 9,216-point fine k- and q-mesh): 9.5 min on 60 vCPUs (Intel Xeon).", "r²SCAN DFPT electron–phonon coupling with its ground state, Boltzmann resistivity and Eliashberg equations, stopped early after an imaginary phonon (7 atoms, 144 k-points, 18-point q-mesh): 1.8 min on 60 vCPUs (Intel Xeon).", "Together these used 11 vCPU-hours."]}}